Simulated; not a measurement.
{"formula": "ZnInGaO4", "space_group": "R3m", "property": "point defect", "of": {"defect": "Fe on In's site"}, "method": {"name": "r²SCAN supercell at one k-point, searched from several starting structures in PBEsol, corrected for its size, and set against HSE06's band edges", "program": "VASP 6.6.1, with our DFT code for the band edges and the permittivity, and pydefect 0.10.1 for the correction", "known_error": "Twenty-nine levels of Ti to Cu, nearly all in tetrahedral semiconductors, were 0.2 eV from measured ones on average, but both in gaps of over 3.5 eV were 0.8 too high; formation energies were 0.5 eV off for Schottky and Frenkel pairs, nearly all in halides, and a like calculation of neutral oxygen vacancies was 0.8 eV off. This method failed a later check on 3d metals on a host atom's site, though it would have passed without the cases in Ge. It missed 8 of 35 measured levels, and we allowed at most a fifth. With each missed one put at a band edge, it was off by 19% of the gap on average, and a guess of mid-gap by 23%. That leaves out 10 more, which it hadn't been run for. Of the 19 in hosts other than Ge it missed 1, and was off by 10%, against that guess's 24%."}, "notes": ["Charges from +3 to −3 were calculated, in a supercell of 63 atoms whose images lie 9.9 Å apart. There, at one mean-value k-point, away from Γ, VASP relaxed 47 defect structures with PBEsol, and then, with r²SCAN, the best at each charge that the defect held. A relaxation stops, often at its first step in the second functional, once it is predicted to gain under 4 meV more in the first or 8 meV in the second, and that gain is counted. One that runs out of steps may have up to 50 meV left. The size correction (after Kumagai and Oba) uses a static permittivity of 9.4 to 13.0 by axis.", "Only the nearest neighbours are listed, so longer bonds may be left out.", "The remaining notes are on the crystal's structure and ground state.", "The gap of an oxide of Zn, Cd, In or tetravalent Sn in r²SCAN is often half the real one."], "caution": "Some of these results are doubtful; see the notes after them.", "structure": {"cell": {"a": 3.311, "c": 25.764}, "sites": [["Zn", "3a", 0, 0, 0], ["In", "3a", 0, 0, 0.2157], ["Ga", "3a", 0, 0, 0.4316], ["O", "3a", 0, 0, 0.0977], ["O", "3a", 0, 0, 0.3553], ["O", "3a", 0, 0, 0.5074], ["O", "3a", 0, 0, 0.9235]], "relaxed_in": "r²SCAN", "starting_structure": "a calculated one from the Materials Project"}, "values": {"stable_charges": null, "transition_levels": null, "formation_energy_with_fermi_level_at_valence_band_top_eV": null, "formation_energy_with_fermi_level_in_mid_gap_eV": null}, "ground_state": {"method": "r²SCAN", "program": "our DFT code", "energy_above_hull_meV_per_atom": 22, "magnetic_order": "none"}, "notes_on_the_results": {"notes": ["The band edges are HSE06's, by our DFT code, 3.0 eV apart. Aligned by the mean electrostatic potential, HSE06's valence-band top lies 0.96 eV below r²SCAN's, and its conduction-band bottom 0.29 eV above r²SCAN's, whose gap is 1.76 eV with the supercell's settings. Unless it is said below, a deep level stays put while those edges move, so its depth changes by that edge's shift.", "The defect's levels aren't settled, since at a charge of −1 a run didn't finish or didn't settle.", "The study goes on without counting those runs of the defect, so none of the numbers below is settled. That leaves no calculated state at a charge of −1, though one there may be stable. It may lie far lower, so any formation energy below may be far too high, and any charge beyond those that were calculated is a guess. As the Fermi level rises through the gap, the defect's charge goes from +2 to +1, then 0. (+2/+1) lies 0.69 eV above the valence-band top and 2.32 eV below the conduction-band bottom. (+1/0) lies 1.03 eV above the valence-band top and 1.98 eV below the conduction-band bottom.", "At a charge of 0, with five unpaired electrons and 86% of the atoms' spin on one Fe, it has 6 O at 2.04 to 2.12 Å, where In had 6 O at 2.19 Å. At a charge of +1, with four unpaired electrons and 90% of the atoms' spin on one Fe, it has 6 O at 1.91 to 2.19 Å, where In had 6 O at 2.19 Å. At a charge of +2, with three unpaired electrons and 90% of the atoms' spin on one Fe, it has 6 O at 1.90 to 1.96 Å, where In had 6 O at 2.19 Å.", "Formation energy, not settled: 0.64 eV with the Fermi level in mid-gap (−1.07 eV at the valence-band top and 0.64 eV at the conduction-band bottom), under the conditions of growth that favour the defect most, with chemical potentials, counted from the elements at 0 K, of −2.57 eV for Fe and −2.98 eV for In, in equilibrium with solid In₂O₃ from the Materials Project and solid Fe₂O₃ from the Materials Project. Where the energy is below zero, the defect would form until it had moved the Fermi level. These energies put the crystal 22 meV per atom above its competing phases of other formulas, which is within the functional's error, so it is taken as level with them, which narrows the chemical potentials' range or fixes them.", "At a charge of +1 the defect can capture an electron from the conduction-band bottom, which frees 1.98 eV. Its luminescence isn't settled, since its levels aren't, so these numbers are only for information. The atoms then move, by 2.1 amu^½ Å in mass-weighted distance, and give 1.05 eV to phonons, so the emission peaks at 0.93 eV. Of that relaxation, 0.30 eV is the correction for the cell's size, mostly for the ions' polarisation beyond it. The motion and its forces are only those within the cell. By the forces that set off that motion, the phonons' mean energy is 64 meV, and so the Huang–Rhys factor is 17. That makes the band 0.61 eV wide at half its height in the cold, and 0.66 eV at 300 K. The two states' parabolas cross 0.21 eV up, which is the classical barrier to capture without light. Any error in HSE06's gap passes into these energies.", "Where Fe has a partly filled d or f shell, its levels are less sure, since r²SCAN misplaces such a shell. The spin isn't settled, since with two unpaired electrons the charge of +1 lies only about 0.15 eV higher than with four.", "No functional gave this defect settled charges or levels, so there are none to compare. The defect wasn't calculated in DD-RSH-CAM.", "Across a series of dopants on In's site in this crystal, r²SCAN, HSE06 and DD-RSH-CAM only partly agree on the trend of the levels that all three give as values. Among 10 dopants, 23 pairs of those levels have the same charges and lie at least 5% of the gap apart in some functional, and all three put 18 of these pairs in the same order. That leaves out any level that one of them doesn't settle, on which they may agree less. On whether a dopant can turn positive, negative, both or neither anywhere in the gap, they agree for 10 of the 11 whose stable charges all three give."]}, "run_times": {"this_property": ["Our DFT code, r²SCAN single point (7 atoms, 121 k-points): 4 s on 4 vCPUs (AMD EPYC).", "Our DFT code, HSE06 single point with band energies (7 atoms, 121 k-points, bands at 3 k-points): 31 s on 16 vCPUs (AMD EPYC).", "Our DFT code, r²SCAN single point with band energies (7 atoms, 432 k-points, bands at 4 k-points): 5 s on 4 vCPUs (AMD EPYC).", "Our DFT code, r²SCAN DFPT Γ-point phonons, permittivity and Born charges with their ground state (7 atoms, 256 k-points, further k-points of its own for the field's response): 15 s on 16 vCPUs (AMD EPYC).", "pydefect, finite-size charge corrections, 51 runs: 1 to 3 s each on 4 vCPUs (AMD EPYC), summing to 1.9 min.", "Its runs, timed or not, include those on the perfect crystal, and any on an element, but not those behind its hull of competing phases."]}}